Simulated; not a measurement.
{"formula": "TaMo3", "space_group": "Cmmm", "property": "orbital make-up of the electronic states", "method": {"name": "r²SCAN, with Löwdin's projections of the states", "program": "our DFT code", "known_error": "In our tests on 61 crystals, our DFT code and VASP agreed within 0.05 eV on a centre and 1 point on a share nine times in ten, but another choice of orbitals often changes a share by 10 to 60% of itself, and typically moves a centre by 0.1 eV, or by 0.3 for an early metal's d and 0.7 for a metal's p."}, "notes": ["Our DFT code projects the states on free atoms' orbitals, made orthogonal by Löwdin's method, and our own script averages over energy, so counts and shares are approximate.", "A shell's centre is the mean energy of the middle 80% of its filled states, over all its element's atoms, and its marks are the means around their 10% and 90% points. Its count includes its share of the bonds, so a formally empty shell has one too.", "Energies are from the Fermi level, and states are counted down to −17 eV. A shell may have gaps between its marks, so its centre is a mean and needn't be a level. Weight in a distant band can pull a mark far out, and the centre too.", "Densities of states are of both spins, and are converged to about 5%, except beside narrow peaks and in dips. Those at the Fermi level are averaged over about 0.1 eV, so beside a steep edge they take in its tail.", "The rest of the states lies in shells that aren't named, such as most elements' outer s, or in no orbital, as between the atoms. Most metals' empty p shells aren't projected on, so their neighbours' counts and shares take in part of that weight.", "These states are calculated without spin–orbit coupling, which would split Ta 5d."], "values": {"filled_shells": {"Ta 5d": {"electrons_per_atom": 3.9, "centre_eV": -2.42, "lower_mark_eV": -4.4, "upper_mark_eV": -0.8}, "Mo 4d": {"electrons_per_atom": 5.2, "centre_eV": -2.55, "lower_mark_eV": -4.4, "upper_mark_eV": -0.9}}, "states_at_the_fermi_level_per_eV_per_atom": 0.47, "mean_states_per_eV_per_atom_in_ranges_from_the_fermi_level": {"−1.5 to 0 eV": 1.0, "−0.3 to 0 eV": 0.48, "0 to 0.3 eV": 0.48, "0 to 1.5 eV": 0.64}, "shares_at_the_fermi_level_percent": {"Mo 4d": 68, "Ta 5d": 14, "the rest": 18}, "states_at_the_fermi_level_per_eV_per_atom_of_its_element": {"Ta 5d": 0.26, "Mo 4d": 0.42}}, "structure": {"cell": {"a": 6.369, "b": 12.732, "c": 3.184}, "sites": [["Ta", "4i", 0, 0.125, 0], ["Mo", "4f", 0.25, 0.25, 0.5], ["Mo", "4h", 0.2565, 0, 0.5], ["Mo", "4i", 0, 0.375, 0]], "relaxed_in": "r²SCAN", "starting_structure": "a calculated one from the Alexandria database"}, "ground_state": {"method": "r²SCAN", "program": "our DFT code", "energy_above_hull_meV_per_atom": 11, "magnetic_order": "none"}, "notes_on_the_results": {"notes": ["Within 1.5 eV of the Fermi level the density of states, per eV and atom and averaged over about 0.1 eV, is highest (1.68) at −1.25 eV. Within 1.5 eV of the Fermi level it is lowest (0.43) at +0.65 eV.", "The remaining notes are on the crystal's structure and ground state.", "Another structure of this formula, one from Alexandria in space group Imma, lies 9 meV per atom below the crystal."]}, "run_times": {"this_property": ["Our DFT code, r²SCAN single point with density of states (8 atoms, 396 k-points, 3,024-point k-mesh for the density of states): 42 s on 16 vCPUs (Intel Xeon)."]}}